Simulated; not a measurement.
{"formula": "Ta4Nb3Cr", "space_group": "P4/mmm", "property": "orbital make-up of the electronic states", "method": {"name": "r²SCAN, with Löwdin's projections of the states", "program": "our DFT code", "known_error": "In our tests on 61 crystals, our DFT code and VASP agreed within 0.05 eV on a centre and 1 point on a share nine times in ten, but another choice of orbitals often changes a share by 10 to 60% of itself, and typically moves a centre by 0.1 eV, or by 0.3 for an early metal's d and 0.7 for a metal's p."}, "notes": ["Our DFT code projects the states on free atoms' orbitals, made orthogonal by Löwdin's method, and our own script averages over energy, so counts and shares are approximate.", "A shell's centre is the mean energy of the middle 80% of its filled states, over all its element's atoms, and its marks are the means around their 10% and 90% points. Its count includes its share of the bonds, so a formally empty shell has one too.", "Energies are from the Fermi level, and states are counted down to −17 eV. A shell may have gaps between its marks, so its centre is a mean and needn't be a level. Weight in a distant band can pull a mark far out, and the centre too.", "Densities of states are of both spins, and are converged to about 5%, except beside narrow peaks and in dips. Those at the Fermi level are averaged over about 0.1 eV, so beside a steep edge they take in its tail.", "The rest of the states lies in shells that aren't named, such as most elements' outer s, or in no orbital, as between the atoms. Most metals' empty p shells aren't projected on, so their neighbours' counts and shares take in part of that weight.", "These states are calculated without spin–orbit coupling, which would split Ta 5d.", "The remaining notes are on the crystal's structure and ground state.", "r²SCAN puts the magnetic metals Cr, Fe and Co too low in energy beside many of their compounds, so one that has been made can seem unstable, most of all where that element is among its competing phases.", "r²SCAN can give a metal moments that are too large, or that the real one lacks, and can choose the wrong order."], "caution": "The crystal's structure or ground state is in some doubt; see the notes after the results.", "structure": {"cell": {"a": 3.239, "c": 13.161}, "sites": [["Ta", "2g", 0, 0, 0.1293], ["Ta", "2g", 0, 0, 0.3865], ["Nb", "1c", 0.5, 0.5, 0], ["Nb", "2h", 0.5, 0.5, 0.2561], ["Cr", "1d", 0.5, 0.5, 0.5]], "relaxed_in": "r²SCAN", "starting_structure": "a calculated one from the Alexandria database"}, "values": {"filled_shells": {"Ta 5d": {"electrons_per_atom": 3.9, "centre_eV": -1.8, "lower_mark_eV": -3.6, "upper_mark_eV": -0.3}, "Nb 4d": {"electrons_per_atom": 4.3, "centre_eV": -1.76, "lower_mark_eV": -3.7, "upper_mark_eV": -0.3}, "Cr 3d": {"electrons_per_atom": 5.2, "centre_eV": -1.55, "lower_mark_eV": -3.3, "upper_mark_eV": -0.4}}, "states_at_the_fermi_level_per_eV_per_atom": 1.18, "mean_states_per_eV_per_atom_in_ranges_from_the_fermi_level": {"−1.5 to 0 eV": 1.46, "−0.3 to 0 eV": 1.41, "0 to 0.3 eV": 1.04, "0 to 1.5 eV": 0.64}, "shares_at_the_fermi_level_percent": {"Ta 5d": 39, "Nb 4d": 34, "Cr 3d": 13, "the rest": 14}, "states_at_the_fermi_level_per_eV_per_atom_of_its_element": {"Ta 5d": 0.91, "Nb 4d": 1.07, "Cr 3d": 1.2}}, "ground_state": {"method": "r²SCAN", "program": "our DFT code", "energy_above_hull_meV_per_atom": 60, "magnetic_order": "antiferromagnetic", "kind_of_order_is_decided_in_this_method": false}, "notes_on_the_results": {"notes": ["Within 1.5 eV of the Fermi level the density of states, per eV and atom and averaged over about 0.1 eV, is highest (1.68) at −1.45 eV. It stays above half of that from −2.03 to +0.33 eV, which reaches beyond those 1.5 eV. Within 1.5 eV of the Fermi level it is lowest (0.36) at +1.05 eV.", "The remaining notes are on the crystal's structure and ground state.", "The magnetic order is undecided, since the lowest states are too close to rank with confidence."]}, "run_times": {"this_property": ["Our DFT code, r²SCAN single point with density of states (16 atoms, 363 k-points, 1,200-point k-mesh for the density of states, spin-polarised): 50 s on 16 vCPUs (AMD EPYC)."]}}